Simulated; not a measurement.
{"formula": "Y2FeCoGe2C", "space_group": "Cm", "property": "orbital make-up of the electronic states", "method": {"name": "r²SCAN, with Löwdin's projections of the states", "program": "our DFT code", "known_error": "In our tests on 61 crystals, our DFT code and VASP agreed within 0.05 eV on a centre and 1 point on a share nine times in ten, but another choice of orbitals often changes a share by 10 to 60% of itself, and typically moves a centre by 0.1 eV, or by 0.3 for an early metal's d and 0.7 for a metal's p."}, "notes": ["Our DFT code projects the states on free atoms' orbitals, made orthogonal by Löwdin's method, and our own script averages over energy, so counts and shares are approximate.", "A shell's centre is the mean energy of the middle 80% of its filled states, over all its element's atoms, and its marks are the means around their 10% and 90% points. Its count includes its share of the bonds, so a formally empty shell has one too.", "Energies are from the Fermi level, and states are counted down to −12 eV, or −17 for Y 4d, Ge 4s, Ge 4p and C 2p. A shell may have gaps between its marks, so its centre is a mean and needn't be a level. Weight in a distant band can pull a mark far out, and the centre too.", "Densities of states are of both spins, and are converged to about 5%, except beside narrow peaks and in dips. Those at the Fermi level are averaged over about 0.1 eV, so beside a steep edge they take in its tail.", "The rest of the states lies in shells that aren't named, such as most elements' outer s, or in no orbital, as between the atoms. Most metals' empty p shells aren't projected on, so their neighbours' counts and shares take in part of that weight.", "The d shell of Y is wide enough to take in part of the neighbours' states, so its weight in the filled states and at the Fermi level can be too high.", "The remaining notes are on the crystal's structure and ground state.", "r²SCAN puts the magnetic metals Cr, Fe and Co too low in energy beside many of their compounds, so one that has been made can seem unstable, most of all where that element is among its competing phases.", "r²SCAN can give a metal moments that are too large, or that the real one lacks, and can choose the wrong order."], "caution": "The crystal's structure or ground state is in some doubt; see the notes after the results.", "values": {"filled_shells": {"Y 4d": {"electrons_per_atom": 2.1, "centre_eV": null, "lower_mark_eV": null, "upper_mark_eV": -0.5}, "Fe 3d": {"electrons_per_atom": 6.8, "centre_eV": -2.54, "lower_mark_eV": -4.7, "upper_mark_eV": -0.7}, "Co 3d": {"electrons_per_atom": 7.8, "centre_eV": -2.38, "lower_mark_eV": -4.5, "upper_mark_eV": -0.8}, "Ge 4s": {"electrons_per_atom": 1.4, "centre_eV": -9.18, "lower_mark_eV": -10.3, "upper_mark_eV": -5.7}, "Ge 4p": {"electrons_per_atom": 3.1, "centre_eV": -3.19, "lower_mark_eV": -5.5, "upper_mark_eV": -1.2}, "C 2p": {"electrons_per_atom": 3.3, "centre_eV": -4.02, "lower_mark_eV": -5.2, "upper_mark_eV": -1.7}}, "states_at_the_fermi_level_per_eV_per_atom": 0.4, "mean_states_per_eV_per_atom_in_ranges_from_the_fermi_level": {"−1.5 to 0 eV": 0.63, "−0.3 to 0 eV": 0.46, "0 to 0.3 eV": 0.36, "0 to 1.5 eV": 0.54}, "shares_at_the_fermi_level_percent": {"Y 4d": 30, "Fe 3d": 24, "Co 3d": 21, "Ge 4p": 14, "C 2p": 4, "Ge 4s": 1, "the rest": 5}, "states_at_the_fermi_level_per_eV_per_atom_of_its_element": {"Y 4d": 0.42, "Fe 3d": 0.68, "Co 3d": 0.6, "Ge 4s": 0.018, "Ge 4p": 0.2, "C 2p": 0.11}}, "structure": {"cell": {"a": 10.774, "b": 3.948, "c": 6.852, "beta": 128.64}, "sites": [["Y", "2a", 0, 0, 0], ["Y", "2a", 0.1152, 0, 0.5817], ["Fe", "2a", 0.363, 0, 0.2042], ["Co", "2a", 0.7505, 0, 0.38], ["Ge", "2a", 0.3945, 0, 0.584], ["Ge", "2a", 0.7185, 0, 0.9972], ["C", "2a", 0.5565, 0, 0.2911]], "relaxed_in": "r²SCAN", "starting_structure": "a calculated one from the Open Quantum Materials Database"}, "ground_state": {"method": "r²SCAN", "program": "our DFT code", "energy_above_hull_meV_per_atom": 16, "magnetic_order": "antiferromagnetic"}, "notes_on_the_results": {"notes": ["Part of Y 4d lies far down, among the s bands, which pull its lower mark down to −8.9 eV, and can pull its centre too, which comes out at −2.96 eV, so neither is given as a value.", "Within 1.5 eV of the Fermi level the density of states, per eV and atom and averaged over about 0.1 eV, is highest (1.00) at the lower end of that range. Within 1.5 eV of the Fermi level it is lowest (0.32) at +0.15 eV.", "The remaining notes are on the crystal's structure and ground state.", "In its magnetic order, a distortion strains the crystal by up to 0.2% and shifts atoms by up to 0.02 Å, which is averaged out in the structure that is given."]}, "run_times": {"this_property": ["Our DFT code, r²SCAN single point with density of states (14 atoms, 245 k-points, 1,560-point k-mesh for the density of states, spin-polarised): 13 min on 16 vCPUs (AMD EPYC)."]}}